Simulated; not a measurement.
{"material": "Al0.67Sc0.33N with La on 4.17% of the cation sites, stress-free", "series": ["Wurtzites with 2 La on cation sites, in a cell of 48 formula units, stress-free: the host changes", "Al0.67Sc0.33N with 2 X on cation sites, in a cell of 48 formula units, stress-free: the element X changes", "Al0.67Sc0.33N with n La on cation sites, in a cell of 48 formula units, stress-free: the number n changes"], "method": "Plane-wave PAW DFT in our DFT code, with static nuclei, in a neutral periodic cell of 48 formula units, Al30Sc16La2N48. Structures were searched with the learned potential PET-MAD, which also proposed the steps, and relaxed on r²SCAN+rVV10's forces at the k-point (¼, ¼, ¼). Values in r²SCAN, PBEsol and LDA are each relaxed again in that functional, on its own lattice, and HSE06's are single points on the r²SCAN+rVV10 structures. Energies, gaps and charges are taken on four k-points that include Γ, after a search for lower electronic states, which also tries spin in the main method, and in the others if the gap is narrow. A gap is between the last filled and the first empty level there, a defect's included. The smooth cutoff is centred at 570 eV, or 510 eV in HSE06. The cell's size and c/a are free, and it keeps its hexagonal shape. The cations are in one fixed quasi-random arrangement. Coordinations are Hoppe's effective ones, with their weighted bond lengths. The dopants' and vacancies' sites aren't searched again in the reversed state, so it can differ in energy. Uniform reversal is a climbing elastic band on which the columns of atoms along c are held in step. The atoms are otherwise free. A barrier is its top over the starting state. That top wasn't tested for a second unstable direction, so a lower way may lie beside it. The polarisation is half the charge that a reversal moves along c, by Berry phases. Those phases, and the images' and the reversed state's energies, are at (¼, ¼, ¼). The steepest slope is the field along c at which the band's own path would run downhill throughout. Nothing is relaxed in a field, so it only estimates the intrinsic coercive field. Real films switch by nuclei and moving walls, at lower fields. The free path holds no atoms, and its barrier depends on the cell's size. It was searched with PET-MAD, on which its way between the saddles rests. The other methods have only the saddle that is highest in the main one.", "known_errors": ["The checks against measurements give mean differences, for r²SCAN+rVV10 unless another method is named. Our marks were set beforehand. A value's is in brackets, and changes between compositions or stresses have to be within 50% of their size, with 80% going the right way.", "The polarisation, against the remanent one of AlScN, AlBN, AlYN, AlGdN, GaScN and ZnMgO films: 7% off on 15 values (mark 10%); the changes are 37% off; 6 of 6 go the right way. This met our marks.", "The steepest slope of a uniform reversal's energy against its polarisation, in stress-free cells, against alloy films' coercive fields: 4.0 times as large on 9 values (mark 50%). This missed our marks. In clamped AlScN it's 6 times. Films switch by nuclei and moving walls.", "That slope's relative changes, against those of coercive fields: the changes are 39% off; 12 of 14 go the right way. This met our marks.", "Barriers have no measured values. Other dopants weren't checked, nor the effects of vacancies.", "VASP's r²SCAN+rVV10 differs by 1% on 6 barriers (of 228 meV per formula unit on average).", "In undoped crystals, on 24 barriers (of 409 meV per formula unit on average), the differences from the RPA are 3% for r²SCAN+rVV10, 4% for r²SCAN, 8% for PBEsol, 4% for LDA and 2% for HSE06.", "The free path is searched twice, the second time harder, and the lower sound one is kept. ", "Our DFT code warns that the Berry phases' mesh is coarse, but 2×2×4 k-points changed 7 polarisations by 0.2% at most.", "Another quasi-random arrangement of the dopants changed 12 uniform barriers by 4% on average, and 19 meV per formula unit at most."], "starting_state": {"r²SCAN+rVV10": {"a_A": 3.297, "c_A": 5.04, "c_over_a": 1.529, "mean_u": 0.3965, "least_and_most_buckling_of_a_column_A": [0.14, 0.66], "volume_per_cation_site_A3": 23.73, "by_element": {"Al": {"coordination": 4.0, "bond_A": 1.913, "bader_charge_e": 2.49}, "Sc": {"coordination": 4.0, "bond_A": 2.085, "bader_charge_e": 1.88}, "La": {"coordination": 4.1, "bond_A": 2.335, "bader_charge_e": 1.79}, "N": {"coordination": 3.7, "bond_A": 1.957, "bader_charge_e": -2.26}}}, "gap_eV": {"r²SCAN+rVV10": 3.22, "HSE06": 4.09}}, "uniform_reversal": {"by the layered hexagonal structure": {"motion": "Each buckled layer flattens, and buckles the other way.", "barrier_meV_per_formula_unit": {"r²SCAN+rVV10": 131.0, "r²SCAN": 139.9, "PBEsol": 93.8, "LDA": 90.0, "HSE06": 126.9}, "polarisation_uC_per_cm2": {"r²SCAN+rVV10": 107.5, "r²SCAN": 108.0, "PBEsol": 105.4, "LDA": 106.0}, "steepest_slope_as_a_field_there_and_back_MV_per_cm": {"r²SCAN+rVV10": [15.2, 16.7], "r²SCAN": [16.0, 17.6], "PBEsol": [11.4, 12.6], "LDA": [11.1, 12.4]}, "reversed_state's_energy_meV_per_formula_unit": {"r²SCAN+rVV10": 6.4, "PBEsol": 6.5, "LDA": 7.7}, "r²SCAN+rVV10": {"anions'_mean_travel_against_the_cations_A": 1.059, "effective_charge_of_an_anion_over_that_travel_e": -3.01, "images": {"charge_switched_uC_per_cm2": [0.0, 7.0, 16.4, 30.1, 50.1, 78.9, 120.6, 149.1, 171.9, 188.1, 199.8, 208.4, 214.9], "energy_meV_per_formula_unit": [0.0, 6.5, 25.2, 55.8, 92.4, 120.9, 130.3, 121.5, 94.0, 60.8, 32.1, 13.2, 6.4], "largest_force_left_eV_per_A": 0.04}}, "top": {"r²SCAN+rVV10": {"a_A": 3.46, "c_A": 4.393, "c_over_a": 1.27, "mean_u": 0.5127, "least_and_most_buckling_of_a_column_A": [-0.07, -0.03], "volume_per_cation_site_A3": 22.77, "by_element": {"Al": {"coordination": 4.3, "bond_A": 1.972, "bader_charge_e": 2.5}, "Sc": {"coordination": 4.7, "bond_A": 2.119, "bader_charge_e": 1.88}, "La": {"coordination": 4.9, "bond_A": 2.323, "bader_charge_e": 1.76}, "N": {"coordination": 4.3, "bond_A": 2.02, "bader_charge_e": -2.26}}}, "gap_eV": {"r²SCAN+rVV10": 1.68, "HSE06": 2.48}}}}, "lowest_free_path_found": {"search": "PET-MAD relaxed 10 paths, towards 1 reversed state. The one that was kept, by its r²SCAN+rVV10 top, began as the route by the layered hexagonal structure, taken by single columns. It has 21 high summits in PET-MAD, of which r²SCAN+rVV10 refined 1.", "barrier_meV_per_formula_unit": {"r²SCAN+rVV10": 62.7, "r²SCAN": 60.1, "PBEsol": 60.4, "LDA": 62.6, "HSE06": 59.6}, "r²SCAN+rVV10": {"barrier_eV_per_cell": 3.01, "barrier_over_the_lowest_uniform_one": 0.48, "columns_at_the_top": {"under a fifth of the way": 10, "on their way": 1, "over four fifths of the way": 13}}, "top": {"r²SCAN+rVV10": {"a_A": 3.305, "c_A": 5.08, "c_over_a": 1.537, "mean_u": 0.5163, "least_and_most_buckling_of_a_column_A": [-0.69, 0.68], "volume_per_cation_site_A3": 24.03, "by_element": {"Al": {"coordination": 3.9, "bond_A": 1.908, "bader_charge_e": 2.49}, "Sc": {"coordination": 4.0, "bond_A": 2.088, "bader_charge_e": 1.88}, "La": {"coordination": 4.2, "bond_A": 2.362, "bader_charge_e": 1.81}, "N": {"coordination": 3.7, "bond_A": 1.955, "bader_charge_e": -2.26}}}, "gap_eV": {"r²SCAN+rVV10": 3.01, "HSE06": 3.83}}}, "changes": {"from": "AlN with Sc on 33.3% of the cation sites, stress-free", "the barrier to uniform reversal by the layered hexagonal structure, in meV per formula unit": {"r²SCAN+rVV10": 49.2, "r²SCAN": 48.7, "PBEsol": 41.1, "LDA": 44.0, "HSE06": 46.6, "methods_agree_on_the_sign": "yes"}, "the barrier on the lowest free path found, in meV per formula unit": {"r²SCAN+rVV10": 2.7, "r²SCAN": 2.0, "HSE06": 2.7, "methods_agree_on_the_sign": "too close to tell"}, "the polarisation that reverses by the layered hexagonal structure, in μC/cm²": {"r²SCAN+rVV10": -3.0, "r²SCAN": -3.3, "PBEsol": -3.0, "LDA": -2.6, "methods_agree_on_the_sign": "yes"}}, "r²SCAN+rVV10_structure_at_the_top_by_the_layered_hexagonal_structure": {"cell_A": [[10.381, 0.0, 0.0], [0.0, 11.987, 0.0], [0.0, 0.0, 8.786]], "fractional_positions": {"Al": "0.0002 0.0080 0.9687; 0.1616 0.2452 0.9669; 0.0024 0.1579 0.2257; 0.9968 0.0040 0.4730; 0.1599 0.2446 0.4745; 0.9973 0.1594 0.7166; 0.1635 0.4113 0.7159; 0.1671 0.9309 0.2231; 0.9978 0.4922 0.4715; 0.0011 0.6679 0.7156; 0.1638 0.9259 0.7175; 0.3331 0.1685 0.2211; 0.4997 0.4134 0.2224; 0.5066 0.2494 0.4669; 0.3346 0.4947 0.9715; 0.5035 0.7490 0.9638; 0.5031 0.9204 0.2248; 0.5062 0.7554 0.4780; 0.5043 0.9173 0.7173; 0.8350 0.2355 0.9835; 0.6661 0.1597 0.2307; 0.6686 0.9978 0.4694; 0.8331 0.2339 0.4593; 0.6689 0.1541 0.7130; 0.6562 0.5064 0.9862; 0.8340 0.9294 0.2279; 0.6623 0.5035 0.4568; 0.8259 0.7592 0.4836; 0.6650 0.6761 0.7148; 0.8359 0.9260 0.7128", "Sc": "0.1696 0.4002 0.2234; 0.0038 0.4928 0.9653; 0.1717 0.7616 0.9632; 0.1699 0.7611 0.4779; 0.3347 0.0007 0.9723; 0.5074 0.2513 0.9802; 0.3386 0.0048 0.4702; 0.3337 0.1732 0.7213; 0.5022 0.4171 0.7226; 0.3440 0.6702 0.2210; 0.3333 0.4930 0.4708; 0.3412 0.6645 0.7226; 0.6693 0.9981 0.9732; 0.8243 0.4020 0.2221; 0.8282 0.7600 0.9560; 0.6617 0.6762 0.2277", "La": "0.9972 0.6731 0.2236; 0.8204 0.4043 0.7198", "N": "0.9998 0.0000 0.2312; 0.1650 0.2289 0.2316; 0.9986 0.1638 0.4747; 0.1546 0.4051 0.4800; 0.0021 0.0013 0.7235; 0.1486 0.2503 0.7243; 0.0010 0.1673 0.9809; 0.1768 0.4056 0.9721; 0.9990 0.4822 0.2314; 0.1879 0.7758 0.2270; 0.9871 0.6634 0.4996; 0.1575 0.9323 0.4783; 0.0177 0.5057 0.7190; 0.1644 0.7630 0.7228; 0.9995 0.6684 0.9529; 0.1558 0.9320 0.9764; 0.3391 0.0066 0.2273; 0.5020 0.2476 0.2336; 0.3350 0.1818 0.4752; 0.5130 0.4099 0.4716; 0.3364 0.9946 0.7251; 0.5197 0.2422 0.7237; 0.3253 0.1751 0.9795; 0.4993 0.4245 0.9851; 0.3406 0.4915 0.2262; 0.5008 0.7667 0.2336; 0.3465 0.6705 0.4790; 0.5124 0.9145 0.4779; 0.3224 0.4887 0.7286; 0.5113 0.7604 0.7229; 0.3455 0.6601 0.9723; 0.5006 0.9044 0.9782; 0.6655 0.0003 0.2348; 0.8349 0.2262 0.2320; 0.6656 0.1612 0.4686; 0.8272 0.4113 0.4623; 0.6656 0.9967 0.7197; 0.8317 0.2126 0.7261; 0.6763 0.1661 0.9882; 0.8185 0.4047 0.9901; 0.6530 0.4993 0.2269; 0.8167 0.7775 0.2386; 0.6665 0.6685 0.4806; 0.8348 0.9252 0.4820; 0.6485 0.5249 0.7309; 0.8280 0.7609 0.7141; 0.6590 0.6665 0.9749; 0.8471 0.9293 0.9748"}}, "run_times": ["one route's r²SCAN+rVV10 relaxations and elastic bands in our DFT code, with starts and steps from PET-MAD (96 atoms): 654 s on 8 vCPUs (AMD EPYC).", "a search for paths with PET-MAD, and its r²SCAN+rVV10 saddles in our DFT code, 2 runs (96 atoms): 3,736 to 3,770 s each on 16 vCPUs (AMD EPYC, Intel Xeon).", "r²SCAN+rVV10 single points in our DFT code, with a search for lower electronic states and Bader charges (96 atoms): 387 s on 16 vCPUs (AMD EPYC).", "the phases, bands and saddle relaxed again in r²SCAN, in our DFT code, with steps from PET-MAD (96 atoms): 744 s on 8 vCPUs (AMD EPYC).", "r²SCAN single points in our DFT code, with a search for lower electronic states (96 atoms): 109 s on 16 vCPUs (AMD EPYC).", "the phases, bands and saddle relaxed again in PBEsol, in our DFT code, with steps from PET-MAD (96 atoms): 519 s on 8 vCPUs (AMD EPYC).", "PBEsol single points in our DFT code, with a search for lower electronic states (96 atoms): 49 s on 16 vCPUs (AMD EPYC).", "the phases, bands and saddle relaxed again in LDA, in our DFT code, with steps from PET-MAD (96 atoms): 547 s on 8 vCPUs (AMD EPYC).", "LDA single points in our DFT code, with a search for lower electronic states (96 atoms): 52 s on 16 vCPUs (AMD EPYC).", "HSE06 single points in our DFT code, with a search for lower electronic states (96 atoms): 57 s on one H200.", "r²SCAN+rVV10 single points in our DFT code, with a search for lower electronic states and Berry phases (96 atoms): 398 s on 16 vCPUs (AMD EPYC).", "r²SCAN single points in our DFT code, with a search for lower electronic states and Berry phases (96 atoms): 282 s on 16 vCPUs (AMD EPYC).", "PBEsol single points in our DFT code, with a search for lower electronic states and Berry phases (96 atoms): 91 s on 16 vCPUs (AMD EPYC).", "LDA single points in our DFT code, with a search for lower electronic states and Berry phases (96 atoms): 50 s on 16 vCPUs (AMD EPYC)."]}